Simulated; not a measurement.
{"formula": "KClO3", "space_group": "Pnma", "property": "surface energy and band edges", "of": {"face": "(0 1 0)", "termination": "O, with KClO at 1.20 Å beneath it as cut"}, "method": {"name": "r²SCAN on a slab, with HSE06 for the band edges that are marked so", "program": "dft", "known_error": "In our tests on ten faces, ionisation energies were on average 0.4 eV off in HSE06 and 0.8 in r²SCAN, and up to 1.1 and 1.7 too low (MgO), and seven faces' affinities 0.3 and 0.4 eV off on average, and up to 0.9 and 1.2; the surface energy is untested."}, "notes": ["The band edges are the crystal's own, and leave out the face's states in the gap.", "The cut breaks 19.6 K–O (2.81 to 3.08 Å) bonds per nm², for the two new faces together.", "The slab is bare and stoichiometric. A learned potential (PET-OMat) chose its cut and starting positions, from which r²SCAN relaxed it, with its middle held. A reconstruction may have been missed.", "The remaining notes are on the crystal's structure and ground state.", "The gap in r²SCAN is typically 20 to 30% too narrow, by our tests."], "caution": "Some of these results are doubtful; see the notes after them.", "structure": {"cell": {"a": 13.143, "b": 5.571, "c": 4.654}, "sites": [["K", "4c", 0.1447, 0.25, 0.0177], ["Cl", "4c", 0.4129, 0.25, 0.9738], ["O", "4c", 0.4409, 0.25, 0.6631], ["O", "8d", 0.1527, 0.5351, 0.5212]], "relaxed_in": "r²SCAN", "starting_structure": "a calculated one from the Materials Project", "slab": {"atoms": 60, "thickness_A": 16.7, "surface_cell": {"a": 4.65, "b": 13.14, "gamma": 90.0}}}, "values": {"surface_energy_J_per_m2": 0.24, "ionisation_energy_eV": 7.27, "electron_affinity_eV": 1.18, "ionisation_energy_hse06_eV": 8.05, "electron_affinity_hse06_eV": 0.72, "gap_at_face_eV": 5.76, "filled_surface_states_above_valence_top_eV": 0.32, "tensile_surface_stress_averaged_over_directions_N_per_m": -0.1, "outer_atoms_move_out_from_slab_middle_A": {"O": -0.09}}, "ground_state": {"method": "r²SCAN", "program": "dft", "energy_above_hull_meV_per_atom": 105, "magnetic_order": "none"}, "notes_on_the_results": {"notes": ["The gap is wider than any in our tests, so the band edges may be off by more than in those."]}, "run_times": {"this_property": ["The learned potential PET-OMat, first guess at the structure, which DFT may not use (20 atoms): 8 s on 4 vCPUs (AMD EPYC).", "The learned potential PET-OMat, screening and relaxations of candidate slabs, 3 runs (at most 128 atoms): from 2.9 min (1 face) to 11 min (12 faces) on 16 vCPUs (AMD EPYC), summing to 18 min.", "r²SCAN relaxation in a fixed cell, 9 runs (cell with vacuum): from 7 s (20 atoms, 12 k-points, 9 steps) to 1.9 min (100 atoms, 6 k-points, 7 steps) on 16 vCPUs, summing to 7.6 min.", "r²SCAN relaxation in a fixed cell (20 atoms, 12 k-points, cell with vacuum, 5 steps): 17 s on 4 vCPUs (Intel Xeon).", "r²SCAN single point, 10 runs: from 9 s (20 atoms, 20 k-points, cell with vacuum) to 45 s (60 atoms, 2 k-points, cell with vacuum) on 4 vCPUs (Intel Xeon), summing to 3.4 min.", "r²SCAN single point, 8 runs (cell with vacuum): from 9 s (40 atoms, 10 k-points) to 75 s (100 atoms, 6 k-points) on 16 vCPUs, summing to 4.5 min.", "r²SCAN single point with band energies, 5 runs (cell with vacuum): from 20 s (40 atoms, 20 k-points, bands at 28 k-points) to 2.4 min (100 atoms, 6 k-points, bands at 14 k-points) on 16 vCPUs, summing to 6.8 min.", "r²SCAN single point with band energies, 2 runs (20 atoms, bands at 1 k-point): 6 s (18 k-points) and 7 s (30 k-points) on 4 vCPUs (Intel Xeon).", "HSE06 single point with band energies (20 atoms, 18 k-points, bands at 5 k-points): 16 s on 16 vCPUs (Intel Xeon).", "HSE06 single point, 5 runs (cell with vacuum): from 11 s (20 atoms, 9 k-points) to 82 s (60 atoms, 2 k-points) on 16 vCPUs, summing to 3.3 min.", "Together these used 11 vCPU-hours.", "These runs were for 5 cuts of its faces together."]}}